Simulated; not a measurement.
{"formula": "Cd3(AsO4)2", "space_group": "P2_1/c", "property": "electric field gradients and quadrupole couplings", "method": {"name": "r²SCAN", "program": "dft", "known_error": "In our tests on 74 crystals, 83 quadrupole couplings of various elements lay typically 10% from the measured ones, and within 25% four times in five, though small ones can be far off."}, "notes": ["The gradients are for atoms at rest. Vzz is the tensor's principal value of largest size. A coupling is the size of eQVzz/h, for the isotope's tabulated quadrupole moment Q (Stone, IAEA, INDC(NDS)-0833, 2021). A site's number counts its element's sites in the structure's order.", "The remaining notes are on the crystal's structure and ground state.", "The gap of an oxide of Zn, Cd, In or tetravalent Sn in r²SCAN is often half the real one."], "values": {"sites": {"Cd1": {"Vzz_1e21_V_per_m2": -11.9, "asymmetry": 0.13}, "Cd2": {"Vzz_1e21_V_per_m2": -16.1, "asymmetry": 0.58}, "Cd3": {"Vzz_1e21_V_per_m2": 10.5, "asymmetry": 0.48}, "As1": {"Vzz_1e21_V_per_m2": 2.71, "asymmetry": 0.69, "Vzz_axis": "at 77° to its shortest bond (to O)", "isotope": "75As", "quadrupole_coupling_size_MHz": 20.4, "highest_NQR_line_MHz": 11.0}, "As2": {"Vzz_1e21_V_per_m2": -1.38, "asymmetry": 0.72, "Vzz_axis": "at 29° to its shortest bond (to O)", "isotope": "75As", "quadrupole_coupling_size_MHz": 10.4, "highest_NQR_line_MHz": 5.63}, "O1": {"Vzz_1e21_V_per_m2": 11.1, "asymmetry": 0.68, "isotope": "17O", "quadrupole_coupling_size_MHz": 6.86, "highest_NQR_line_MHz": 1.91}, "O2": {"Vzz_1e21_V_per_m2": 12.4, "asymmetry": 0.4, "isotope": "17O", "quadrupole_coupling_size_MHz": 7.69, "highest_NQR_line_MHz": 2.24}, "O3": {"Vzz_1e21_V_per_m2": 12.8, "asymmetry": 0.59, "isotope": "17O", "quadrupole_coupling_size_MHz": 7.9, "highest_NQR_line_MHz": 2.23}, "O4": {"Vzz_1e21_V_per_m2": 10.8, "asymmetry": 0.36, "isotope": "17O", "quadrupole_coupling_size_MHz": 6.69, "highest_NQR_line_MHz": 1.96}, "O5": {"Vzz_1e21_V_per_m2": 12.5, "asymmetry": 0.46, "isotope": "17O", "quadrupole_coupling_size_MHz": 7.72, "highest_NQR_line_MHz": 2.23}, "O6": {"Vzz_1e21_V_per_m2": 12.0, "asymmetry": 0.34, "isotope": "17O", "quadrupole_coupling_size_MHz": 7.41, "highest_NQR_line_MHz": 2.17}, "O7": {"Vzz_1e21_V_per_m2": 12.5, "asymmetry": 0.51, "isotope": "17O", "quadrupole_coupling_size_MHz": 7.76, "highest_NQR_line_MHz": 2.23}, "O8": {"Vzz_1e21_V_per_m2": 12.7, "asymmetry": 0.51, "isotope": "17O", "quadrupole_coupling_size_MHz": 7.84, "highest_NQR_line_MHz": 2.25}}}, "structure": {"cell": {"a": 9.283, "b": 12.048, "c": 6.634, "beta": 98.36}, "sites": [["Cd", "4e", 0.0513, 0.1165, 0.1557], ["Cd", "4e", 0.2817, 0.0809, 0.666], ["Cd", "4e", 0.356, 0.692, 0.6305], ["As", "4e", 0.082, 0.6366, 0.8922], ["As", "4e", 0.3931, 0.0877, 0.187], ["O", "4e", 0.0764, 0.2043, 0.5972], ["O", "4e", 0.0787, 0.5669, 0.6697], ["O", "4e", 0.1204, 0.5624, 0.1089], ["O", "4e", 0.2115, 0.7345, 0.8759], ["O", "4e", 0.2644, 0.0761, 0.9812], ["O", "4e", 0.2921, 0.1341, 0.3617], ["O", "4e", 0.47, 0.5383, 0.7518], ["O", "4e", 0.477, 0.6813, 0.3457]], "relaxed_in": "r²SCAN", "starting_structure": "a measured one from the Crystallography Open Database"}, "ground_state": {"method": "r²SCAN", "program": "dft", "energy_above_hull_meV_per_atom": 0, "magnetic_order": "none"}, "notes_on_the_results": {"notes": ["By Löwdin's projections, As1's p orbital along the axis of Vzz holds 0.68 electrons, and the two across it 0.68 each on average; As2's p orbital along the axis of Vzz holds 0.67 electrons, and the two across it 0.68 each on average. These counts move charge from anions to cations, so they compare only between sites with like neighbours, and to about 0.03 electron. In our tests an imbalance of under 0.2 electron followed the gradient poorly."]}, "run_times": {"this_property": ["r²SCAN single point with electric field gradients (52 atoms, 63 k-points): 50 s on 16 vCPUs (Intel Xeon).", "r²SCAN single point (52 atoms, 63 k-points): 48 s on 16 vCPUs (AMD EPYC).", "Together these used 26 vCPU-minutes."]}}